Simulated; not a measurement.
{"formula": "Cs2Y2NpSe6", "space_group": "C2/m", "property": "magnetic ordering temperature, exchange couplings and magnons", "method": {"name": "r²SCAN+rVV10 fit to collinear orders' energies, with a classical Monte Carlo", "program": "The DFT code and UppASD 6.0.2", "known_error": "Our tests had too few crystals with such spins to give its error."}, "notes": ["These values belong to the calculated collinear order, which may well not be the real one, and another order would have others.", "The couplings are from the energies of collinear orders, with the relaxed crystal held. 10 runs were made, in cells of up to 22 atoms. The k-meshes have 12 to 18 points.", "The Curie–Weiss temperature is much rougher than an ordering temperature, and can have the wrong sign where couplings compete.", "With the same couplings, quantum spins S would have mean-field and Curie–Weiss temperatures (S + 1)/S times as large as these classical ones.", "The remaining notes are on the crystal's structure and ground state.", "A partly filled 5f shell has several states in r²SCAN, and a calculation can end in one that is up to 0.1 eV per atom above the lowest, with another gap and another ranking of the magnetic orders.", "The ground state's moments on neptunium are the spins alone, without the orbital moments that spin–orbit coupling brings. The real moments on neptunium, and their order, may be quite different, or they may vanish.", "r²SCAN puts the filled 5f levels of neptunium too high and the empty ones too low, so the real gap may be much wider than r²SCAN's.", "With spin–orbit coupling a gap in r²SCAN+rVV10 is usually too narrow, so it needn't be nearer the real one than the gap without.", "r²SCAN+rVV10 can choose the wrong magnetic order, or give one to a crystal that really has none."], "caution": "Some of these results are doubtful; see the notes after them.", "values": {"neel_temperature_K": null}, "structure": {"cell": {"a": 7.192, "b": 12.459, "c": 8.826, "beta": 106.1}, "sites": [["Cs", "4g", 0, 0.1686, 0], ["Y", "4h", 0, 0.3332, 0.5], ["Np", "2c", 0, 0, 0.5], ["Se", "4i", 0.2671, 0, 0.3163], ["Se", "8j", 0.2274, 0.1643, 0.684]], "relaxed_in": "r²SCAN+rVV10", "starting_structure": "a calculated one from the Alexandria database"}, "ground_state": {"method": "r²SCAN+rVV10", "program": "dft", "energy_above_hull_meV_per_atom": 0, "magnetic_order": "antiferromagnetic"}, "notes_on_the_results": {"notes": ["Because of the f moments of Np, none of the figures below is given as a value.", "They are fitted to E = −Σ J e·e over pairs of unit vectors, so a positive J favours parallel spins. There are 3 couplings, out to 8.8 Å, which take in those of longer bonds. Of the couplings, 1 is too small to tell from none, and taken as none. The fit misses the energies by 0.03 meV per spin, where those energies span 0.97 meV per spin. So large a misfit could hide weak couplings that matter, so the results are rough. The spins are Np 3.0 μB, by the orders' net moments. Spin–orbit coupling is left out, and the functional describes the f moments of Np badly, so what follows may be far from the truth.", "The chief couplings in meV, each with the first atom's number of such neighbours and how their spins lie: Np–Np −0.23 (6 at 7.19 Å, 67% opposed).", "All of one atom's couplings add up to: Np +0.45 meV. In such a sum each counts as positive where it favours this order. In the model, parallel spins lie 0.92 meV per spin above this order, with the structure held.", "Cooled in UppASD, the model ends in a spiral or canted state, 0.12 meV per spin below this order. That gain is 34.5% of the cooled state's energy. In that state the Np–Np pairs at 7.19 Å that are parallel in this order have a mean cosine of −0.50, and the Np–Np pairs at 7.19 Å that are opposed in this order have a mean cosine of −0.50.", "In a classical Monte Carlo (UppASD) the cooled state orders at 0.82 K, against 2.7 K in mean field. That state isn't the collinear order that was calculated. In one direction its order has next to no stiffness, since its layers or chains are hardly coupled or since couplings cancel, and a lone layer or chain of such spins never quite orders. So the Monte Carlo's figure is only an estimate: the temperature at which the order spreads across the finite sample that was simulated, or across one of its layers. Whether and where the real crystal orders would depend on its anisotropy and on quantum fluctuations, which are left out. The Curie–Weiss temperature is −5.3 K for these classical spins.", "The remaining notes are on the crystal's structure and ground state.", "The spins lie 7.2 Å or more apart and hardly couple, so they would be paramagnetic at all but the lowest temperatures.", "The ground state's band edges weren't searched for again with spin–orbit coupling, so its gap with that may be too wide."]}, "run_times": {"this_property": ["r²SCAN+rVV10 single point, 10 runs (22 atoms, spin-polarised): from 62 s (16 k-points) to 2.6 min (18 k-points) on 16 vCPUs (Intel Xeon), summing to 17 min.", "UppASD, classical Heisenberg Monte Carlo temperature scan with the model's ground state (2 spins and 6 couplings per cell, supercells of some thousands of spins): 49 s on 16 vCPUs (AMD EPYC).", "Together these used 4.7 vCPU-hours."]}}